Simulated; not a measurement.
{"material": "amorphous Y₀.₇Ge₀.₃O₁.₆₅ on GaN", "family": "amorphous insulators on GaN and silicon carbide", "design": {"channel": "GaN", "host": "Y", "guest": "Ge", "share": 0.3, "nitrogen": 0}, "what": "one periodic stack of amorphous Y₀.₇Ge₀.₃O₁.₆₅ and GaN(0001), with two interfaces", "formula": "Ga120Y28Ge12H18N120O75", "method": "Quenched from the melt with the learned potential PET-MAD, and partly relaxed in r²SCAN with the channel's inner planes held. The barriers use this stack's line-up, HSE06 edges for the channel, and dielectric-dependent PBE0 edges for the vibrating glass. The channel is two mirrored halves, whose backs are capped with hydrogen and face each other across a gap.", "check_against_measurements": {"summary": "Barriers for holes were compared with 18 photoemission values from three groups, mostly of simple oxides on GaN. A change of insulator within one group's values was 0.63 eV off, against 1.03 eV for predicting no change, but among the metal oxides alone it was hardly better than predicting no change. Barriers for electrons failed the same check (1.6 eV off, no better than no change), and oxynitrides, the interface's own dipole and the other properties are unchecked.", "properties": {"barrier for holes": {"bar": "missed, with an error in a change of 0.63 eV, where 0.5 was allowed and predicting no change gives 1.03", "least_change_taken_as_resolved": "0.65 eV"}}, "failed": {"barrier for electrons": "an error in a change of 1.63 eV, against a bar of 0.50 and 1.60 for predicting no change"}}, "known_limit": "Against 12 measured cases on GaN and SiC, ten of this method's conduction edges were within about 0.8 eV, as often high as low. MgO's was about 3 eV too low, and that of an oxide of Al and Ti 1.5 eV too high. So a change in the barrier for electrons between insulators was no better than predicting none.", "caveats": ["By our own rule, a cell is partly crystallised if its cations' strongest Bragg peak is over half a perfect crystal's. Glassy ones have 0.15 to 0.4 of it, and some lie between.", "The hybrid's gaps of these glasses can miss those of real films by about 2 eV either way. Silica's is 9.9 eV against a measured 8.9 (Afanas'ev and Stesmans, 2000), and MgO's barriers on GaN are 2.3 eV for holes and 0.1 for electrons, against a measured 1.2 and 2.8 (Supardan and colleagues, 2019)."], "quench_ps": 14.1, "partly_crystallised": false, "strongest_bragg_peak_of_the_cations": 0.301, "barriers_ev": {"electrons": 1.354, "holes": 1.38}, "r2scan_gap_at_one_k_point_ev": 2.154, "largest_force_left_ev_angstrom": 0.08, "structure_from_learned_potential": {"lattice_angstrom": [[9.567, 5.524, 0.0], [-9.567, 5.524, 0.0], [0.0, 0.0, 45.751]], "sites_fractional": [["Ga", 0.9964, 0.4882, 0.6128], ["Ga", 0.1706, 0.8354, 0.6104], ["Ga", 0.0014, 0.0022, 0.6107], ["Ga", 0.1801, 0.3426, 0.6145], ["Ga", 0.3306, 0.668, 0.6152], ["Ga", 0.3386, 0.1644, 0.6115], ["Ga", 0.5072, 0.497, 0.6152], ["Ga", 0.6592, 0.8232, 0.6128], ["Ga", 0.5076, 0.9997, 0.6099], ["Ga", 0.6681, 0.3304, 0.6137], ["Ga", 0.8431, 0.6728, 0.616], ["Ga", 0.8372, 0.1661, 0.6125], ["N", 0.1611, 0.6614, 0.5997], ["N", 0.3382, 0.9993, 0.5976], ["N", 0.1724, 0.1697, 0.5995], ["N", 0.3451, 0.5084, 0.5998], ["N", 0.4963, 0.8286, 0.598], ["N", 0.5035, 0.3312, 0.5993], ["N", 0.6744, 0.6637, 0.6002], ["N", 0.8292, 0.9948, 0.5994], ["N", 0.6719, 0.1688, 0.598], ["N", 0.8349, 0.5018, 0.6009], ["N", 0.0035, 0.8352, 0.5988], ["N", 0.0073, 0.33, 0.599], ["Ga", 0.1665, 0.6654, 0.5567], ["Ga", 0.334, 0.0003, 0.5554], ["Ga", 0.1677, 0.1681, 0.5565], ["Ga", 0.3354, 0.5017, 0.5573], ["Ga", 0.4989, 0.8316, 0.556], ["Ga", 0.5009, 0.3339, 0.5566], ["Ga", 0.6677, 0.6656, 0.5573], ["Ga", 0.8318, 0.9991, 0.5565], ["Ga", 0.6675, 0.1676, 0.5559], ["Ga", 0.8334, 0.5009, 0.5573], ["Ga", 0.9994, 0.8327, 0.5561], ["Ga", 0.0013, 0.3328, 0.5565], ["N", 0.0, 0.5, 0.5425], ["N", 0.1667, 0.8333, 0.5425], ["N", 0.0, 0.0, 0.5425], ["N", 0.1667, 0.3333, 0.5425], ["N", 0.3333, 0.6667, 0.5425], ["N", 0.3333, 0.1667, 0.5425], ["N", 0.5, 0.5, 0.5425], ["N", 0.6667, 0.8333, 0.5425], ["N", 0.5, 0.0, 0.5425], ["N", 0.6667, 0.3333, 0.5425], ["N", 0.8333, 0.6667, 0.5425], ["N", 0.8333, 0.1667, 0.5425], ["Ga", 0.0, 0.5, 0.4997], ["Ga", 0.1667, 0.8333, 0.4997], ["Ga", 0.0, 0.0, 0.4997], ["Ga", 0.1667, 0.3333, 0.4997], ["Ga", 0.3333, 0.6667, 0.4997], ["Ga", 0.3333, 0.1667, 0.4997], ["Ga", 0.5, 0.5, 0.4997], ["Ga", 0.6667, 0.8333, 0.4997], ["Ga", 0.5, 0.0, 0.4997], ["Ga", 0.6667, 0.3333, 0.4997], ["Ga", 0.8333, 0.6667, 0.4997], ["Ga", 0.8333, 0.1667, 0.4997], ["N", 0.1667, 0.6667, 0.4857], ["N", 0.3333, 1.0, 0.4857], ["N", 0.1667, 0.1667, 0.4857], ["N", 0.3333, 0.5, 0.4857], ["N", 0.5, 0.8333, 0.4857], ["N", 0.5, 0.3333, 0.4857], ["N", 0.6667, 0.6667, 0.4857], ["N", 0.8333, 1.0, 0.4857], ["N", 0.6667, 0.1667, 0.4857], ["N", 0.8333, 0.5, 0.4857], ["N", 0.0, 0.8333, 0.4857], ["N", 1.0, 0.3333, 0.4857], ["Ga", 0.1667, 0.6667, 0.443], ["Ga", 0.3333, 1.0, 0.443], ["Ga", 0.1667, 0.1667, 0.443], ["Ga", 0.3333, 0.5, 0.443], ["Ga", 0.5, 0.8333, 0.443], ["Ga", 0.5, 0.3333, 0.443], ["Ga", 0.6667, 0.6667, 0.443], ["Ga", 0.8333, 1.0, 0.443], ["Ga", 0.6667, 0.1667, 0.443], ["Ga", 0.8333, 0.5, 0.443], ["Ga", 0.0, 0.8333, 0.443], ["Ga", 1.0, 0.3333, 0.443], ["N", 0.0, 0.5, 0.429], ["N", 0.1667, 0.8333, 0.429], ["N", 0.0, 0.0, 0.429], ["N", 0.1667, 0.3333, 0.429], ["N", 0.3333, 0.6667, 0.429], ["N", 0.3333, 0.1667, 0.429], ["N", 0.5, 0.5, 0.429], ["N", 0.6667, 0.8333, 0.429], ["N", 0.5, 0.0, 0.429], ["N", 0.6667, 0.3333, 0.429], ["N", 0.8333, 0.6667, 0.429], ["N", 0.8333, 0.1667, 0.429], ["Ga", 0.0, 0.5, 0.3862], ["Ga", 0.1667, 0.8333, 0.3862], ["Ga", 0.0, 0.0, 0.3862], ["Ga", 0.1667, 0.3333, 0.3862], ["Ga", 0.3333, 0.6667, 0.3862], ["Ga", 0.3333, 0.1667, 0.3862], ["Ga", 0.5, 0.5, 0.3862], ["Ga", 0.6667, 0.8333, 0.3862], ["Ga", 0.5, 0.0, 0.3862], ["Ga", 0.6667, 0.3333, 0.3862], ["Ga", 0.8333, 0.6667, 0.3862], ["Ga", 0.8333, 0.1667, 0.3862], ["N", 0.1667, 0.6667, 0.3722], ["N", 0.3333, 1.0, 0.3722], ["N", 0.1667, 0.1667, 0.3722], ["N", 0.3333, 0.5, 0.3722], ["N", 0.5, 0.8333, 0.3722], ["N", 0.5, 0.3333, 0.3722], ["N", 0.6667, 0.6667, 0.3722], ["N", 0.8333, 1.0, 0.3722], ["N", 0.6667, 0.1667, 0.3722], ["N", 0.8333, 0.5, 0.3722], ["N", 0.0, 0.8333, 0.3722], ["N", 1.0, 0.3333, 0.3722], ["H", 0.3333, 1.0, 0.3499], ["H", 0.1667, 0.1667, 0.3499], ["H", 0.3333, 0.5, 0.3499], ["H", 0.5, 0.8333, 0.3499], ["H", 0.6667, 0.6667, 0.3499], ["H", 0.6667, 0.1667, 0.3499], ["H", 0.8333, 0.5, 0.3499], ["H", 0.0, 0.8333, 0.3499], ["H", 1.0, 0.3333, 0.3499], ["Ga", 0.9976, 0.501, 0.9979], ["Ga", 0.1661, 0.8368, 0.0034], ["Ga", 0.9973, 0.9983, 0.9986], ["Ga", 0.1628, 0.3332, 0.9971], ["Ga", 0.329, 0.6659, 0.9987], ["Ga", 0.3273, 0.1666, 0.0039], ["Ga", 0.4961, 0.5032, 0.002], ["Ga", 0.6662, 0.8345, 0.998], ["Ga", 0.5013, 0.0004, 0.0026], ["Ga", 0.6611, 0.3342, 0.0007], ["Ga", 0.833, 0.6695, 0.001], ["Ga", 0.8328, 0.172, 0.9979], ["N", 0.1634, 0.667, 0.0138], ["N", 0.3349, 0.0038, 0.0155], ["N", 0.1623, 0.1673, 0.0139], ["N", 0.329, 0.5003, 0.0139], ["N", 0.4985, 0.8316, 0.0137], ["N", 0.4956, 0.3342, 0.0146], ["N", 0.6645, 0.6688, 0.014], ["N", 0.8297, 0.0024, 0.0129], ["N", 0.6657, 0.1703, 0.0138], ["N", 0.8296, 0.4986, 0.0135], ["N", 0.999, 0.8349, 0.0153], ["N", 0.9982, 0.3359, 0.0132], ["Ga", 0.166, 0.6654, 0.0565], ["Ga", 0.3338, 0.0003, 0.058], ["Ga", 0.1647, 0.1671, 0.0566], ["Ga", 0.3317, 0.4997, 0.0563], ["Ga", 0.5002, 0.832, 0.0564], ["Ga", 0.5001, 0.3338, 0.0574], ["Ga", 0.6668, 0.6679, 0.0567], ["Ga", 0.8327, 0.0005, 0.0556], ["Ga", 0.6679, 0.1676, 0.0567], ["Ga", 0.8338, 0.4999, 0.0564], ["Ga", 0.9995, 0.8341, 0.0572], ["Ga", 0.9998, 0.3336, 0.0557], ["N", 0.0, 0.5, 0.0708], ["N", 0.1667, 0.8333, 0.0708], ["N", 0.0, 0.0, 0.0708], ["N", 0.1667, 0.3333, 0.0708], ["N", 0.3333, 0.6667, 0.0708], ["N", 0.3333, 0.1667, 0.0708], ["N", 0.5, 0.5, 0.0708], ["N", 0.6667, 0.8333, 0.0708], ["N", 0.5, 0.0, 0.0708], ["N", 0.6667, 0.3333, 0.0708], ["N", 0.8333, 0.6667, 0.0708], ["N", 0.8333, 0.1667, 0.0708], ["Ga", 0.0, 0.5, 0.1135], ["Ga", 0.1667, 0.8333, 0.1135], ["Ga", 0.0, 0.0, 0.1135], ["Ga", 0.1667, 0.3333, 0.1135], ["Ga", 0.3333, 0.6667, 0.1135], ["Ga", 0.3333, 0.1667, 0.1135], ["Ga", 0.5, 0.5, 0.1135], ["Ga", 0.6667, 0.8333, 0.1135], ["Ga", 0.5, 0.0, 0.1135], ["Ga", 0.6667, 0.3333, 0.1135], ["Ga", 0.8333, 0.6667, 0.1135], ["Ga", 0.8333, 0.1667, 0.1135], ["N", 0.1667, 0.6667, 0.1275], ["N", 0.3333, 1.0, 0.1275], ["N", 0.1667, 0.1667, 0.1275], ["N", 0.3333, 0.5, 0.1275], ["N", 0.5, 0.8333, 0.1275], ["N", 0.5, 0.3333, 0.1275], ["N", 0.6667, 0.6667, 0.1275], ["N", 0.8333, 1.0, 0.1275], ["N", 0.6667, 0.1667, 0.1275], ["N", 0.8333, 0.5, 0.1275], ["N", 0.0, 0.8333, 0.1275], ["N", 1.0, 0.3333, 0.1275], ["Ga", 0.1667, 0.6667, 0.1703], ["Ga", 0.3333, 1.0, 0.1703], ["Ga", 0.1667, 0.1667, 0.1703], ["Ga", 0.3333, 0.5, 0.1703], ["Ga", 0.5, 0.8333, 0.1703], ["Ga", 0.5, 0.3333, 0.1703], ["Ga", 0.6667, 0.6667, 0.1703], ["Ga", 0.8333, 1.0, 0.1703], ["Ga", 0.6667, 0.1667, 0.1703], ["Ga", 0.8333, 0.5, 0.1703], ["Ga", 0.0, 0.8333, 0.1703], ["Ga", 1.0, 0.3333, 0.1703], ["N", 0.0, 0.5, 0.1843], ["N", 0.1667, 0.8333, 0.1843], ["N", 0.0, 0.0, 0.1843], ["N", 0.1667, 0.3333, 0.1843], ["N", 0.3333, 0.6667, 0.1843], ["N", 0.3333, 0.1667, 0.1843], ["N", 0.5, 0.5, 0.1843], ["N", 0.6667, 0.8333, 0.1843], ["N", 0.5, 0.0, 0.1843], ["N", 0.6667, 0.3333, 0.1843], ["N", 0.8333, 0.6667, 0.1843], ["N", 0.8333, 0.1667, 0.1843], ["Ga", 0.0, 0.5, 0.2271], ["Ga", 0.1667, 0.8333, 0.2271], ["Ga", 0.0, 0.0, 0.2271], ["Ga", 0.1667, 0.3333, 0.2271], ["Ga", 0.3333, 0.6667, 0.2271], ["Ga", 0.3333, 0.1667, 0.2271], ["Ga", 0.5, 0.5, 0.2271], ["Ga", 0.6667, 0.8333, 0.2271], ["Ga", 0.5, 0.0, 0.2271], ["Ga", 0.6667, 0.3333, 0.2271], ["Ga", 0.8333, 0.6667, 0.2271], ["Ga", 0.8333, 0.1667, 0.2271], ["N", 0.1667, 0.6667, 0.2411], ["N", 0.3333, 1.0, 0.2411], ["N", 0.1667, 0.1667, 0.2411], ["N", 0.3333, 0.5, 0.2411], ["N", 0.5, 0.8333, 0.2411], ["N", 0.5, 0.3333, 0.2411], ["N", 0.6667, 0.6667, 0.2411], ["N", 0.8333, 1.0, 0.2411], ["N", 0.6667, 0.1667, 0.2411], ["N", 0.8333, 0.5, 0.2411], ["N", 0.0, 0.8333, 0.2411], ["N", 1.0, 0.3333, 0.2411], ["H", 0.3333, 1.0, 0.2634], ["H", 0.1667, 0.1667, 0.2634], ["H", 0.3333, 0.5, 0.2634], ["H", 0.5, 0.8333, 0.2634], ["H", 0.6667, 0.6667, 0.2634], ["H", 0.6667, 0.1667, 0.2634], ["H", 0.8333, 0.5, 0.2634], ["H", 0.0, 0.8333, 0.2634], ["H", 1.0, 0.3333, 0.2634], ["O", 0.6105, 0.7886, 0.6512], ["O", 0.5773, 0.258, 0.7412], ["O", 0.7614, 0.7766, 0.7924], ["O", 0.6737, 0.3185, 0.6543], ["O", 0.7897, 0.1422, 0.8531], ["O", 0.2205, 0.6556, 0.7864], ["Y", 0.9843, 0.0356, 0.7355], ["Y", 0.6917, 0.6452, 0.9289], ["O", 0.5583, 0.5464, 0.7145], ["Y", 0.3618, 0.0793, 0.7399], ["O", 0.0404, 0.9786, 0.7798], ["O", 0.8392, 0.6768, 0.9617], ["Ge", 0.4792, 0.3346, 0.9457], ["O", 0.7309, 0.1194, 0.7952], ["O", 0.9941, 0.5121, 0.9574], ["O", 0.2665, 0.4986, 0.7188], ["O", 0.879, 0.7428, 0.7435], ["Y", 0.8595, 0.0288, 0.9341], ["O", 0.0885, 0.9657, 0.7014], ["Y", 0.03, 0.2682, 0.8662], ["Y", 0.5343, 0.6234, 0.8097], ["O", 0.1355, 0.6717, 0.7219], ["O", 0.9668, 0.3729, 0.8988], ["Ge", 0.9476, 0.9209, 0.8806], ["Y", 0.2653, 0.9438, 0.868], ["Y", 0.1326, 0.4126, 0.7964], ["O", 0.4845, 0.9939, 0.962], ["Y", 0.6681, 0.7491, 0.7383], ["O", 0.5278, 0.4832, 0.655], ["O", 0.9869, 0.3804, 0.7496], ["Ge", 0.5862, 0.329, 0.7784], ["O", 0.8052, 0.829, 0.9041], ["O", 0.4824, 0.3776, 0.9078], ["O", 0.5925, 0.4906, 0.7784], ["O", 0.1885, 0.8767, 0.963], ["O", 0.7828, 0.9913, 0.7477], ["O", 0.3521, 0.142, 0.653], ["O", 0.0354, 0.2142, 0.7041], ["O", 0.4726, 0.654, 0.7641], ["Y", 0.1038, 0.6521, 0.6757], ["Y", 0.7214, 0.1605, 0.7487], ["Ge", 0.164, 0.7548, 0.806], ["O", 0.1954, 0.8557, 0.6514], ["O", 0.66, 0.8292, 0.9569], ["O", 0.9926, 0.6918, 0.7903], ["Y", 0.4875, 0.8207, 0.931], ["O", 0.0615, 0.8609, 0.891], ["Ge", 0.3438, 0.0047, 0.9474], ["O", 0.7777, 0.3868, 0.7753], ["O", 0.8202, 0.1835, 0.9579], ["O", 0.3785, 0.2269, 0.7747], ["O", 0.8208, 0.1675, 0.6522], ["O", 0.7343, 0.1797, 0.701], ["Y", 0.4354, 0.5982, 0.6772], ["Y", 0.5075, 0.9851, 0.8073], ["O", 0.2756, 0.9358, 0.8023], ["O", 0.3598, 0.2542, 0.7113], ["Y", 0.8052, 0.3191, 0.8196], ["Y", 0.8126, 0.9878, 0.8143], ["O", 0.504, 0.9926, 0.6506], ["Ge", 0.1045, 0.3537, 0.7285], ["O", 0.0235, 0.4346, 0.8351], ["O", 0.5058, 0.4987, 0.8554], ["O", 0.9038, 0.7156, 0.6577], ["O", 0.6278, 0.3299, 0.9584], ["O", 0.6593, 0.9887, 0.9052], ["O", 0.2317, 0.3658, 0.6528], ["Ge", 0.9201, 0.7968, 0.7804], ["O", 0.9721, 0.451, 0.6537], ["Y", 0.8049, 0.3469, 0.9301], ["O", 0.5655, 0.2355, 0.8121], ["Y", 0.3539, 0.7448, 0.7411], ["O", 0.8364, 0.4555, 0.7002], ["O", 0.9968, 0.0911, 0.8932], ["O", 0.4934, 0.0175, 0.856], ["Y", 0.22, 0.1604, 0.8099], ["O", 0.4987, 0.487, 0.9609], ["O", 0.3224, 0.6697, 0.9588], ["Ge", 0.8147, 0.3117, 0.6729], ["O", 0.0444, 0.2027, 0.8193], ["O", 0.4786, 0.9732, 0.7578], ["O", 0.2386, 0.4139, 0.8875], ["O", 0.149, 0.2703, 0.7569], ["O", 0.8342, 0.5552, 0.9096], ["Y", 0.1979, 0.191, 0.6769], ["O", 0.1624, 0.3406, 0.9582], ["Y", 0.1645, 0.4937, 0.9298], ["Y", 0.5837, 0.3883, 0.6919], ["O", 0.9251, 0.9155, 0.8433], ["O", 0.6448, 0.2334, 0.8934], ["O", 0.8179, 0.8843, 0.6973], ["O", 0.2903, 0.6573, 0.6551], ["O", 0.5201, 0.7873, 0.7087], ["Y", 0.9279, 0.5531, 0.7426], ["O", 0.1462, 0.7377, 0.8436], ["O", 0.3253, 0.4248, 0.8027], ["O", 0.3614, 0.9778, 0.9114], ["O", 0.3456, 0.1664, 0.9583], ["O", 0.0092, 0.0136, 0.6509], ["Y", 0.9787, 0.5592, 0.8714], ["O", 0.3109, 0.1491, 0.851], ["O", 0.9901, 0.9901, 0.9598], ["O", 0.582, 0.841, 0.8193], ["O", 0.7669, 0.4442, 0.8487], ["Ge", 0.9458, 0.8734, 0.6763], ["Y", 0.671, 0.9657, 0.6803], ["Y", 0.5476, 0.3128, 0.8599], ["O", 0.4878, 0.6391, 0.9083], ["Ge", 0.3572, 0.9907, 0.6654], ["O", 0.147, 0.6633, 0.9052], ["Y", 0.3934, 0.4192, 0.7506], ["Ge", 0.4166, 0.4876, 0.8876], ["O", 0.3654, 0.9628, 0.7019], ["Y", 0.0225, 0.7195, 0.9329], ["Ge", 0.6466, 0.0884, 0.8778]]}, "structure_after_r2scan": {"lattice_angstrom": [[9.567, 5.524, 0.0], [-9.567, 5.524, 0.0], [0.0, 0.0, 45.751]], "sites_fractional": [["Ga", 0.9954, 0.4876, 0.613], ["Ga", 0.1692, 0.834, 0.6105], ["Ga", 0.0006, 0.0013, 0.6107], ["Ga", 0.1788, 0.3417, 0.6147], ["Ga", 0.3299, 0.6672, 0.6154], ["Ga", 0.3378, 0.1636, 0.6117], ["Ga", 0.5065, 0.4963, 0.6153], ["Ga", 0.6583, 0.8226, 0.6132], ["Ga", 0.507, 0.9993, 0.61], ["Ga", 0.6674, 0.3299, 0.6138], ["Ga", 0.8423, 0.6718, 0.616], ["Ga", 0.8363, 0.1654, 0.6128], ["N", 0.1607, 0.6606, 0.5998], ["N", 0.3374, 0.9985, 0.5978], ["N", 0.1718, 0.1689, 0.5996], ["N", 0.3441, 0.5076, 0.5999], ["N", 0.4957, 0.8283, 0.5982], ["N", 0.5025, 0.3303, 0.5993], ["N", 0.6737, 0.6632, 0.6003], ["N", 0.8286, 0.9944, 0.5995], ["N", 0.6714, 0.1684, 0.5981], ["N", 0.8341, 0.501, 0.6008], ["N", 0.0027, 0.8344, 0.5987], ["N", 0.0062, 0.3294, 0.5991], ["Ga", 0.1663, 0.6651, 0.5568], ["Ga", 0.3341, 0.0003, 0.5556], ["Ga", 0.1678, 0.1681, 0.5567], ["Ga", 0.3355, 0.5018, 0.5574], ["Ga", 0.4988, 0.8316, 0.5562], ["Ga", 0.5008, 0.3338, 0.5567], ["Ga", 0.6677, 0.6658, 0.5574], ["Ga", 0.8316, 0.9991, 0.5567], ["Ga", 0.6676, 0.1676, 0.556], ["Ga", 0.8333, 0.5009, 0.5574], ["Ga", 0.9993, 0.8326, 0.5562], ["Ga", 0.0013, 0.3327, 0.5566], ["N", 0.0, 0.5, 0.5425], ["N", 0.1667, 0.8333, 0.5425], ["N", 0.0, 0.0, 0.5425], ["N", 0.1667, 0.3333, 0.5425], ["N", 0.3333, 0.6667, 0.5425], ["N", 0.3333, 0.1667, 0.5425], ["N", 0.5, 0.5, 0.5425], ["N", 0.6667, 0.8333, 0.5425], ["N", 0.5, 0.0, 0.5425], ["N", 0.6667, 0.3333, 0.5425], ["N", 0.8333, 0.6667, 0.5425], ["N", 0.8333, 0.1667, 0.5425], ["Ga", 0.0, 0.5, 0.4997], ["Ga", 0.1667, 0.8333, 0.4997], ["Ga", 0.0, 0.0, 0.4997], ["Ga", 0.1667, 0.3333, 0.4997], ["Ga", 0.3333, 0.6667, 0.4997], ["Ga", 0.3333, 0.1667, 0.4997], ["Ga", 0.5, 0.5, 0.4997], ["Ga", 0.6667, 0.8333, 0.4997], ["Ga", 0.5, 0.0, 0.4997], ["Ga", 0.6667, 0.3333, 0.4997], ["Ga", 0.8333, 0.6667, 0.4997], ["Ga", 0.8333, 0.1667, 0.4997], ["N", 0.1667, 0.6667, 0.4857], ["N", 0.3333, 1.0, 0.4857], ["N", 0.1667, 0.1667, 0.4857], ["N", 0.3333, 0.5, 0.4857], ["N", 0.5, 0.8333, 0.4857], ["N", 0.5, 0.3333, 0.4857], ["N", 0.6667, 0.6667, 0.4857], ["N", 0.8333, 1.0, 0.4857], ["N", 0.6667, 0.1667, 0.4857], ["N", 0.8333, 0.5, 0.4857], ["N", 0.0, 0.8333, 0.4857], ["N", 1.0, 0.3333, 0.4857], ["Ga", 0.1667, 0.6667, 0.443], ["Ga", 0.3333, 1.0, 0.443], ["Ga", 0.1667, 0.1667, 0.443], ["Ga", 0.3333, 0.5, 0.443], ["Ga", 0.5, 0.8333, 0.443], ["Ga", 0.5, 0.3333, 0.443], ["Ga", 0.6667, 0.6667, 0.443], ["Ga", 0.8333, 1.0, 0.443], ["Ga", 0.6667, 0.1667, 0.443], ["Ga", 0.8333, 0.5, 0.443], ["Ga", 0.0, 0.8333, 0.443], ["Ga", 1.0, 0.3333, 0.443], ["N", 0.0, 0.5, 0.429], ["N", 0.1667, 0.8333, 0.429], ["N", 0.0, 0.0, 0.429], ["N", 0.1667, 0.3333, 0.429], ["N", 0.3333, 0.6667, 0.429], ["N", 0.3333, 0.1667, 0.429], ["N", 0.5, 0.5, 0.429], ["N", 0.6667, 0.8333, 0.429], ["N", 0.5, 0.0, 0.429], ["N", 0.6667, 0.3333, 0.429], ["N", 0.8333, 0.6667, 0.429], ["N", 0.8333, 0.1667, 0.429], ["Ga", 0.0, 0.5, 0.3862], ["Ga", 0.1667, 0.8333, 0.3862], ["Ga", 0.0, 0.0, 0.3862], ["Ga", 0.1667, 0.3333, 0.3862], ["Ga", 0.3333, 0.6667, 0.3862], ["Ga", 0.3333, 0.1667, 0.3862], ["Ga", 0.5, 0.5, 0.3862], ["Ga", 0.6667, 0.8333, 0.3862], ["Ga", 0.5, 0.0, 0.3862], ["Ga", 0.6667, 0.3333, 0.3862], ["Ga", 0.8333, 0.6667, 0.3862], ["Ga", 0.8333, 0.1667, 0.3862], ["N", 0.1667, 0.6667, 0.3722], ["N", 0.3333, 1.0, 0.3722], ["N", 0.1667, 0.1667, 0.3722], ["N", 0.3333, 0.5, 0.3722], ["N", 0.5, 0.8333, 0.3722], ["N", 0.5, 0.3333, 0.3722], ["N", 0.6667, 0.6667, 0.3722], ["N", 0.8333, 1.0, 0.3722], ["N", 0.6667, 0.1667, 0.3722], ["N", 0.8333, 0.5, 0.3722], ["N", 0.0, 0.8333, 0.3722], ["N", 1.0, 0.3333, 0.3722], ["H", 0.3333, 1.0, 0.3499], ["H", 0.1667, 0.1667, 0.3499], ["H", 0.3333, 0.5, 0.3499], ["H", 0.5, 0.8333, 0.3499], ["H", 0.6667, 0.6667, 0.3499], ["H", 0.6667, 0.1667, 0.3499], ["H", 0.8333, 0.5, 0.3499], ["H", 0.0, 0.8333, 0.3499], ["H", 1.0, 0.3333, 0.3499], ["Ga", 0.9978, 0.5008, 0.998], ["Ga", 0.1665, 0.8364, 0.0033], ["Ga", 0.9983, 0.9986, 0.9987], ["Ga", 0.1632, 0.3338, 0.9973], ["Ga", 0.3296, 0.6659, 0.9986], ["Ga", 0.3277, 0.1662, 0.0037], ["Ga", 0.4964, 0.503, 0.0019], ["Ga", 0.6666, 0.8345, 0.9981], ["Ga", 0.5019, 0.0004, 0.0027], ["Ga", 0.6614, 0.3343, 0.0008], ["Ga", 0.833, 0.6693, 0.0008], ["Ga", 0.8335, 0.1722, 0.9981], ["N", 0.1641, 0.6671, 0.0137], ["N", 0.3351, 0.0037, 0.0154], ["N", 0.1634, 0.1676, 0.0139], ["N", 0.3299, 0.5009, 0.0139], ["N", 0.4989, 0.8317, 0.0137], ["N", 0.4957, 0.3338, 0.0145], ["N", 0.6648, 0.6687, 0.014], ["N", 0.8306, 0.0026, 0.0129], ["N", 0.666, 0.1705, 0.0139], ["N", 0.8299, 0.4987, 0.0135], ["N", 0.9995, 0.8345, 0.0152], ["N", 0.9987, 0.3362, 0.0134], ["Ga", 0.1662, 0.6655, 0.0564], ["Ga", 0.3337, 0.0004, 0.0579], ["Ga", 0.1648, 0.1671, 0.0565], ["Ga", 0.3318, 0.4998, 0.0563], ["Ga", 0.5001, 0.8318, 0.0564], ["Ga", 0.5001, 0.3338, 0.0574], ["Ga", 0.6668, 0.6679, 0.0566], ["Ga", 0.8327, 0.0005, 0.0557], ["Ga", 0.668, 0.1677, 0.0567], ["Ga", 0.8339, 0.5001, 0.0563], ["Ga", 0.9995, 0.834, 0.0571], ["Ga", 0.9999, 0.3338, 0.0558], ["N", 0.0, 0.5, 0.0708], ["N", 0.1667, 0.8333, 0.0708], ["N", 0.0, 0.0, 0.0708], ["N", 0.1667, 0.3333, 0.0708], ["N", 0.3333, 0.6667, 0.0708], ["N", 0.3333, 0.1667, 0.0708], ["N", 0.5, 0.5, 0.0708], ["N", 0.6667, 0.8333, 0.0708], ["N", 0.5, 0.0, 0.0708], ["N", 0.6667, 0.3333, 0.0708], ["N", 0.8333, 0.6667, 0.0708], ["N", 0.8333, 0.1667, 0.0708], ["Ga", 0.0, 0.5, 0.1135], ["Ga", 0.1667, 0.8333, 0.1135], ["Ga", 0.0, 0.0, 0.1135], ["Ga", 0.1667, 0.3333, 0.1135], ["Ga", 0.3333, 0.6667, 0.1135], ["Ga", 0.3333, 0.1667, 0.1135], ["Ga", 0.5, 0.5, 0.1135], ["Ga", 0.6667, 0.8333, 0.1135], ["Ga", 0.5, 0.0, 0.1135], ["Ga", 0.6667, 0.3333, 0.1135], ["Ga", 0.8333, 0.6667, 0.1135], ["Ga", 0.8333, 0.1667, 0.1135], ["N", 0.1667, 0.6667, 0.1275], ["N", 0.3333, 1.0, 0.1275], ["N", 0.1667, 0.1667, 0.1275], ["N", 0.3333, 0.5, 0.1275], ["N", 0.5, 0.8333, 0.1275], ["N", 0.5, 0.3333, 0.1275], ["N", 0.6667, 0.6667, 0.1275], ["N", 0.8333, 1.0, 0.1275], ["N", 0.6667, 0.1667, 0.1275], ["N", 0.8333, 0.5, 0.1275], ["N", 0.0, 0.8333, 0.1275], ["N", 1.0, 0.3333, 0.1275], ["Ga", 0.1667, 0.6667, 0.1703], ["Ga", 0.3333, 1.0, 0.1703], ["Ga", 0.1667, 0.1667, 0.1703], ["Ga", 0.3333, 0.5, 0.1703], ["Ga", 0.5, 0.8333, 0.1703], ["Ga", 0.5, 0.3333, 0.1703], ["Ga", 0.6667, 0.6667, 0.1703], ["Ga", 0.8333, 1.0, 0.1703], ["Ga", 0.6667, 0.1667, 0.1703], ["Ga", 0.8333, 0.5, 0.1703], ["Ga", 0.0, 0.8333, 0.1703], ["Ga", 1.0, 0.3333, 0.1703], ["N", 0.0, 0.5, 0.1843], ["N", 0.1667, 0.8333, 0.1843], ["N", 0.0, 0.0, 0.1843], ["N", 0.1667, 0.3333, 0.1843], ["N", 0.3333, 0.6667, 0.1843], ["N", 0.3333, 0.1667, 0.1843], ["N", 0.5, 0.5, 0.1843], ["N", 0.6667, 0.8333, 0.1843], ["N", 0.5, 0.0, 0.1843], ["N", 0.6667, 0.3333, 0.1843], ["N", 0.8333, 0.6667, 0.1843], ["N", 0.8333, 0.1667, 0.1843], ["Ga", 0.0, 0.5, 0.2271], ["Ga", 0.1667, 0.8333, 0.2271], ["Ga", 0.0, 0.0, 0.2271], ["Ga", 0.1667, 0.3333, 0.2271], ["Ga", 0.3333, 0.6667, 0.2271], ["Ga", 0.3333, 0.1667, 0.2271], ["Ga", 0.5, 0.5, 0.2271], ["Ga", 0.6667, 0.8333, 0.2271], ["Ga", 0.5, 0.0, 0.2271], ["Ga", 0.6667, 0.3333, 0.2271], ["Ga", 0.8333, 0.6667, 0.2271], ["Ga", 0.8333, 0.1667, 0.2271], ["N", 0.1667, 0.6667, 0.2411], ["N", 0.3333, 1.0, 0.2411], ["N", 0.1667, 0.1667, 0.2411], ["N", 0.3333, 0.5, 0.2411], ["N", 0.5, 0.8333, 0.2411], ["N", 0.5, 0.3333, 0.2411], ["N", 0.6667, 0.6667, 0.2411], ["N", 0.8333, 1.0, 0.2411], ["N", 0.6667, 0.1667, 0.2411], ["N", 0.8333, 0.5, 0.2411], ["N", 0.0, 0.8333, 0.2411], ["N", 1.0, 0.3333, 0.2411], ["H", 0.3333, 1.0, 0.2634], ["H", 0.1667, 0.1667, 0.2634], ["H", 0.3333, 0.5, 0.2634], ["H", 0.5, 0.8333, 0.2634], ["H", 0.6667, 0.6667, 0.2634], ["H", 0.6667, 0.1667, 0.2634], ["H", 0.8333, 0.5, 0.2634], ["H", 0.0, 0.8333, 0.2634], ["H", 1.0, 0.3333, 0.2634], ["O", 0.6083, 0.7874, 0.6514], ["O", 0.5724, 0.2536, 0.741], ["O", 0.7616, 0.7746, 0.7929], ["O", 0.6718, 0.3179, 0.6543], ["O", 0.7899, 0.1395, 0.8534], ["O", 0.2189, 0.6525, 0.7871], ["Y", 0.9803, 0.0313, 0.7353], ["Y", 0.6917, 0.6401, 0.9282], ["O", 0.5545, 0.5415, 0.7146], ["Y", 0.3569, 0.0761, 0.7395], ["O", 0.0407, 0.9743, 0.779], ["O", 0.8379, 0.6749, 0.9616], ["Ge", 0.4792, 0.3325, 0.9457], ["O", 0.7269, 0.1119, 0.7953], ["O", 0.9939, 0.5116, 0.9575], ["O", 0.263, 0.4947, 0.7194], ["O", 0.8746, 0.7371, 0.7435], ["Y", 0.8592, 0.0268, 0.9347], ["O", 0.0853, 0.9616, 0.7015], ["Y", 0.03, 0.2662, 0.8662], ["Y", 0.5322, 0.6185, 0.8098], ["O", 0.1321, 0.6667, 0.7226], ["O", 0.9661, 0.3706, 0.8988], ["Ge", 0.9518, 0.9237, 0.8815], ["Y", 0.2645, 0.9372, 0.8678], ["Y", 0.1291, 0.4064, 0.7964], ["O", 0.4853, 0.9927, 0.9621], ["Y", 0.6649, 0.7446, 0.7382], ["O", 0.5235, 0.4804, 0.655], ["O", 0.9835, 0.3755, 0.7498], ["Ge", 0.5815, 0.3233, 0.7783], ["O", 0.8096, 0.827, 0.9047], ["O", 0.4827, 0.3755, 0.9079], ["O", 0.5894, 0.4858, 0.7785], ["O", 0.1895, 0.8726, 0.9628], ["O", 0.7777, 0.9865, 0.7467], ["O", 0.3486, 0.1393, 0.6531], ["O", 0.0313, 0.2102, 0.7041], ["O", 0.4705, 0.6498, 0.7642], ["Y", 0.1031, 0.6492, 0.6764], ["Y", 0.7156, 0.1551, 0.7489], ["Ge", 0.1596, 0.7493, 0.8067], ["O", 0.193, 0.8513, 0.6514], ["O", 0.6603, 0.8298, 0.9572], ["O", 0.9898, 0.6881, 0.7904], ["Y", 0.4887, 0.8195, 0.9309], ["O", 0.0692, 0.8693, 0.8924], ["Ge", 0.3442, 0.0013, 0.9471], ["O", 0.7733, 0.3804, 0.7751], ["O", 0.8217, 0.1832, 0.9582], ["O", 0.3748, 0.222, 0.7747], ["O", 0.8188, 0.1665, 0.6525], ["O", 0.7279, 0.1766, 0.701], ["Y", 0.4336, 0.5956, 0.6776], ["Y", 0.5038, 0.9776, 0.8074], ["O", 0.2717, 0.9306, 0.8044], ["O", 0.3556, 0.2508, 0.7112], ["Y", 0.8013, 0.313, 0.8194], ["Y", 0.8099, 0.9832, 0.8155], ["O", 0.502, 0.9914, 0.6507], ["Ge", 0.101, 0.3489, 0.7287], ["O", 0.0195, 0.4287, 0.8349], ["O", 0.5024, 0.4913, 0.8554], ["O", 0.9008, 0.7129, 0.6576], ["O", 0.629, 0.3303, 0.9586], ["O", 0.6601, 0.9859, 0.9052], ["O", 0.2271, 0.3631, 0.6531], ["Ge", 0.9182, 0.7933, 0.7801], ["O", 0.9696, 0.4513, 0.6537], ["Y", 0.805, 0.345, 0.9301], ["O", 0.5615, 0.2294, 0.812], ["Y", 0.3509, 0.7403, 0.7417], ["O", 0.8353, 0.4519, 0.7004], ["O", 0.9959, 0.0923, 0.8941], ["O", 0.4949, 0.0161, 0.856], ["Y", 0.2172, 0.1536, 0.8101], ["O", 0.4983, 0.4849, 0.9609], ["O", 0.3236, 0.6686, 0.9587], ["Ge", 0.8117, 0.3097, 0.6731], ["O", 0.043, 0.1982, 0.8194], ["O", 0.4723, 0.9688, 0.758], ["O", 0.238, 0.4121, 0.8881], ["O", 0.1461, 0.2651, 0.7569], ["O", 0.8318, 0.5522, 0.9096], ["Y", 0.1941, 0.1886, 0.677], ["O", 0.163, 0.3417, 0.9585], ["Y", 0.1635, 0.4933, 0.9299], ["Y", 0.5788, 0.3837, 0.6918], ["O", 0.9291, 0.9163, 0.8441], ["O", 0.6439, 0.2303, 0.8939], ["O", 0.8152, 0.8806, 0.6972], ["O", 0.2892, 0.6548, 0.6553], ["O", 0.5167, 0.783, 0.709], ["Y", 0.9234, 0.5474, 0.7429], ["O", 0.1391, 0.7294, 0.8442], ["O", 0.3228, 0.4209, 0.8025], ["O", 0.3629, 0.9724, 0.9113], ["O", 0.3467, 0.1633, 0.9582], ["O", 0.0082, 0.0107, 0.6509], ["Y", 0.9737, 0.5517, 0.8714], ["O", 0.3075, 0.1428, 0.8514], ["O", 0.9923, 0.9899, 0.96], ["O", 0.5789, 0.8351, 0.8197], ["O", 0.7624, 0.4361, 0.8488], ["Ge", 0.9436, 0.8705, 0.6763], ["Y", 0.6665, 0.9628, 0.681], ["Y", 0.5433, 0.3048, 0.86], ["O", 0.4904, 0.6379, 0.9079], ["Ge", 0.3539, 0.9878, 0.6653], ["O", 0.144, 0.6616, 0.905], ["Y", 0.3901, 0.4152, 0.7509], ["Ge", 0.4159, 0.4846, 0.8877], ["O", 0.3613, 0.9594, 0.7017], ["Y", 0.0213, 0.7202, 0.9325], ["Ge", 0.6472, 0.0865, 0.8781]]}, "definitions": "The barrier for holes is the channel's valence edge less the insulator's, and that for electrons is the insulator's conduction edge less the channel's. By our own rule, the glass's valence edge passes over one filled level for every 20 anions, which in oxides usually puts it 0.2 to 0.7 eV under the highest, and with nitrogen can put it further. Its conduction edge passes over up to as many empty levels that are spread over fewer than ten atoms.", "run_times": ["r²SCAN and HSE06 on the channel's crystal (4 atoms): 11 s on 16 vCPUs (Intel Xeon).", "melt, quench and vibrations of the glass with PET-MAD, 6 runs (106 atoms): 1,936 to 2,156 s each on 4 vCPUs (AMD EPYC).", "r²SCAN relaxation of the glass in the DFT code, 6 runs (106 atoms): 194 to 884 s each on 16 vCPUs (Intel Xeon).", "levels of the glass in the DFT code, once with HSE06 and twice with dielectric-dependent PBE0, 6 runs (106 atoms): 244 to 779 s each on 16 vCPUs (AMD EPYC, Intel Xeon).", "melt and quench of the insulator on the channel with PET-MAD, 10 runs (283 atoms): 677 to 1,886 s each on 16 vCPUs (AMD EPYC, Intel Xeon).", "r²SCAN relaxation of the stack in the DFT code, 10 runs (373 atoms): 319 to 857 s each on 16 vCPUs (AMD EPYC, Intel Xeon)."]}